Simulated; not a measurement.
{"formula": "NaUGeO5", "space_group": "C2/c", "property": "Bader charges", "method": {"name": "r²SCAN+U (U = 1 eV on uranium), with Bader's analysis of the density", "program": "our DFT code", "known_error": "In our tests on over 100 crystals, our DFT code's and VASP's mean charges of an element differed by 0.01 e in the median, and by about 0.3 e at most, in perchlorates, where our DFT code's match a calculation with all the electrons."}, "notes": ["Sites are numbered by element in the order of the structure's list, and are given only where an element's atoms differ by 0.05 e or more.", "A Bader charge is not an oxidation state: in a salt it's usually smaller, and in an alloy it also counts how the atoms share the space.", "Our own script averages the atoms' charges, and gives any maximum of the density on a bond between two like atoms of a non-metal or metalloid to those atoms.", "The values leave out spin–orbit coupling.", "The remaining notes are on the crystal's structure and ground state.", "The ground state's moments on uranium are the spins alone, without the orbital moments that spin–orbit coupling brings. The real moments on uranium, and their order, may be quite different, or they may vanish.", "In our tests on UO₂, CeO₂ and CeF₃, the gap in r²SCAN+U was about 1 to 3 eV too narrow (against the measured gaps in Chen and Kaltsoyannis, J. Phys. Chem. C 126, 11426, 2022; Lukens et al., Chemical Science, 2023; and Itoh et al., Journal of Luminescence, 2009).", "With spin–orbit coupling a gap in r²SCAN+U is usually too narrow, so it needn't be nearer the real one than the gap without.", "r²SCAN+U can choose the wrong magnetic order, or give one to a crystal that really has none."], "values": {"mean_charges_e": {"Na": 0.91, "U": 2.92, "Ge": 2.47, "O": -1.26}, "charges_of_unlike_sites_e": {"O1": -1.18, "O2": -1.28, "O3": -1.28}, "mean_basin_volumes_Å3": {"Na": 9.6, "U": 15.4, "Ge": 8.1, "O": 17.0}}, "structure": {"cell": {"a": 7.099, "b": 9.297, "c": 7.845, "beta": 114.08}, "sites": [["Na", "4e", 0, 0.334, 0.25], ["U", "4a", 0, 0, 0], ["Ge", "4e", 0, 0.68, 0.25], ["O", "4e", 0, 0.0819, 0.25], ["O", "8f", 0.107, 0.2101, 0.6303], ["O", "8f", 0.1814, 0.4365, 0.9086]], "relaxed_in": "r²SCAN+U (U = 1 eV on uranium)", "starting_structure": "a calculated one from the Alexandria database"}, "ground_state": {"method": "r²SCAN+U", "program": "our DFT code", "energy_above_hull_meV_per_atom": 0, "magnetic_order": "antiferromagnetic"}, "run_times": {"this_property": ["Our DFT code, r²SCAN+U single point with Bader charges (16 atoms, 160 k-points, spin-polarised): 72 s on 16 vCPUs (Intel Xeon)."]}}